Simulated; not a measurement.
{"material": "amorphous Y₀.₉Ga₀.₁O₁.₅ on monolayer MoS₂", "family": "amorphous insulators on monolayer channels", "design": {"channel": "MoS2", "host": "Y", "guest": "Ga", "share": 0.1, "nitrogen": 0}, "what": "band alignment of amorphous Y₀.₉Ga₀.₁O₁.₅ and monolayer MoS₂, as the mean of 16 stacks", "method": "A stack is periodic, with one perfect trigonal prismatic sheet of 12 formula units between the two faces of a film of the insulator. The film was melted and quenched alone by the learned potential PET-MAD, with every mass set to 25 u, and four hydrogens on each face, which extra anions balance (two H₂O in an oxide). Restraints kept it within 21 Å, the anions apart, and each hydrogen on an anion near its face. That potential, with D3's dispersion, laid the sheet on the film and set the stack's height. Then r²SCAN+rVV10 relaxed its atoms for up to about eight steps at Γ, and r²SCAN at one other k-point lined up the sheet and the film's middle by the potentials at their atoms. The insulator's edges are medians over 6 cells of the glass alone, which PET-MAD quenched and r²SCAN relaxed. They are from PBE0 with 1/ε∞ of exact exchange, in one snapshot of PET-MAD's zero-point and 300 K vibrations. The sheet is cut from the 2H crystal, as r²SCAN+rVV10 relaxes that. Its edges are the free sheet's in HSE06, each moved as spin–orbit coupling moves r²SCAN's. The code is our DFT code, but for the crystal, the spin–orbit shifts and the glass's ε∞, which are VASP's. The optical permittivity is from r²SCAN in VASP.", "check_against_measurements": {"summary": "This method failed its check, against 20 barriers for holes by photoemission on MoS₂ and WS₂ of one or more layers. A change of insulator was 1.31 eV off (root mean square), where 0.5 was allowed and predicting no change gives 1.28. The values were 1.0 eV off, and the worst, one each of TiO₂ and ZnO, 2.5 eV. Three changes of channel on silica were 0.95 eV off, against 0.57. Six conduction edges by internal photoemission were from 0.4 eV too low to 1.4 eV too high. These figures are from before hydrogen was tethered to the anions in the melt. The channel's gap, which the barrier for electrons subtracts, is unchecked, as are the density, the permittivity and the bonds.", "properties": {}}, "caveats": ["The barriers rest on the dipoles of the film's faces, which the potential and the assumed amount of hydrogen set, and the standard errors leave that out. The potential feels no long-range field, and nothing keeps a film unpolarised. So a stack's barriers are for the film's middle, between faces whose own can differ by 2 eV. An insulator that is grown on a sheet may meet it quite differently, and its screening of the sheet's gap isn't included.", "A stack has a gap if r²SCAN gives it over 0.3 eV at its one k-point. The others are averaged in, and the mean is unsound if they are the majority.", "By our own rule, a cell is partly crystallised if its cations' strongest Bragg peak is over half a perfect crystal's. Glassy ones have 0.15 to 0.4 of it, and some lie between.", "The hybrid's gaps of these glasses can miss those of real films by about 2 eV either way. Silica's is 9.9 eV against a measured 8.9 (Afanas'ev and Stesmans, 2000).", "The quick quench leaves defects in some films, such as molecules of water, or silicon with under four anions."], "percent_of_stacks_with_a_gap": 100.0, "channel_gap_ev": 2.088, "values": {"electron_barrier_ev": 3.301, "hole_barrier_ev": 0.289, "insulator_gap_ev": 5.679, "density_g_cm3": 4.953, "optical_permittivity": 3.749}, "standard_errors_of_sampling": {"electron_barrier_ev": 0.108, "hole_barrier_ev": 0.085, "insulator_gap_ev": 0.079, "density_g_cm3": 0.043, "optical_permittivity": 0.029}, "standard_deviation_between_stacks_ev": 0.326, "with_the_glass_edges_from": {"r2scan": {"electron_barrier_ev": 2.75, "hole_barrier_ev": -0.843}, "hse06": {"electron_barrier_ev": 3.017, "hole_barrier_ev": -0.116}, "dielectric_dependent_pbe0_at_rest": {"electron_barrier_ev": 3.413, "hole_barrier_ev": 0.409}}, "partly_crystallised_but_counted_with_the_rest": {"stacks": "5 of 16", "cells_of_the_glass": "1 of 6"}, "estimate_for_four_sheets": {"how": "No such stack was calculated. Four free sheets' edges are placed by the potentials at their outermost sheet's atoms, in the monolayer's line-up. They are from a 6×6 k-mesh, which can widen the gap by about 0.1 eV.", "electron_barrier_ev": 3.309, "hole_barrier_ev": 0.829, "channel_gap_ev": 1.541}, "definitions": "The barrier for holes is the channel's valence edge less the insulator's, and that for electrons is the insulator's conduction edge less the channel's. By our own rule, the glass's valence edge passes over one filled level for every 20 anions, which in oxides usually puts it 0.2 to 0.7 eV under the highest, and with nitrogen can put it further. Its conduction edge passes over up to as many empty levels that are spread over fewer than ten atoms.", "run_times": ["r²SCAN and HSE06 on the channel in our DFT code, 2 runs (3 to 12 atoms): 8 to 30 s each on 16 vCPUs (AMD EPYC, Intel Xeon).", "melt, quench and vibrations of the glass with PET-MAD, 6 runs (100 atoms): 735 to 2,559 s each on 4 vCPUs (AMD EPYC, Intel Xeon).", "r²SCAN relaxation of the glass in our DFT code, 6 runs (100 atoms): 115 to 402 s each on 16 vCPUs (AMD EPYC, Intel Xeon).", "levels of the glass in our DFT code, once with HSE06 and twice with dielectric-dependent PBE0, 6 runs (100 atoms): 218 to 368 s each on 16 vCPUs (AMD EPYC).", "melt and quench of the film with PET-MAD, 16 runs (122 atoms): 1,410 to 2,651 s each on 4 vCPUs (AMD EPYC).", "relaxation of the sheet on the film with PET-MAD and D3, 16 runs (158 atoms): 392 to 1,080 s each on 4 vCPUs (AMD EPYC).", "r²SCAN+rVV10 relaxation of the stack in our DFT code, 16 runs (158 atoms): 68 to 136 s each on 16 vCPUs (AMD EPYC, Intel Xeon)."]}